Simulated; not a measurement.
{"series": "Pt in the voids of amorphous mononitrides", "what_changes": "the metal", "about": "These values are gathered from the members' own records, and the series may have further members that aren't given here. A pair of members is compared in the methods that have both. The methods disagree on it if two put it in opposite orders, each by more than any stated margin, and it's otherwise too close to tell if one is within that margin. Signs are counted likewise. A percentage is null where the mean size is within the margin. Agreement between methods doesn't show that they're right.", "quantities": [{"quantity": "the mean solution energy of an extra atom that was put into a void, against its element, in eV", "methods_and_checks": ["Plane-wave PAW DFT, on paths that a learned potential proposed, in cells of 100 to 120 atoms that learned potentials quenched. The other methods are single points on them, and PBEsol's and RPBE's are scaled to their own volumes. This missed its check. It rests on three loose measurements of Cu's activation energy, with a mark of 25% on average. The last probably includes the energy of solution, and our mean top over the element is 58% under it. We found no value that we could use for amorphous Ta–N, Ta–Si–N, Ti–Si–N, W–N or a carbide. In 32 scored cases in metallic glasses the same barrier was on average 53% off, and too low in all. So these single hops' barriers and rates shouldn't be taken for those of long-range diffusion. No solution energy was checked. Sites differ, so in nitrides and carbides a case's mean solution energy has a standard error of about 0.24 eV (34% of its typical size), and its mean barrier one of 0.23 eV (18%). In other hosts those are 0.16 eV (26%) and 0.18 eV (16%)."]}, {"quantity": "the mean barrier of the lowest single hop that was found from where it came to rest, in eV", "methods_and_checks": ["Plane-wave PAW DFT, on paths that a learned potential proposed, in cells of 100 to 120 atoms that learned potentials quenched. The other methods are single points on them, and PBEsol's and RPBE's are scaled to their own volumes. This missed its check. It rests on three loose measurements of Cu's activation energy, with a mark of 25% on average. The last probably includes the energy of solution, and our mean top over the element is 58% under it. We found no value that we could use for amorphous Ta–N, Ta–Si–N, Ti–Si–N, W–N or a carbide. In 32 scored cases in metallic glasses the same barrier was on average 53% off, and too low in all. So these single hops' barriers and rates shouldn't be taken for those of long-range diffusion. No solution energy was checked. Sites differ, so in nitrides and carbides a case's mean solution energy has a standard error of about 0.24 eV (34% of its typical size), and its mean barrier one of 0.23 eV (18%). In other hosts those are 0.16 eV (26%) and 0.18 eV (16%)."], "members": [{"member": "amorphous TiN", "note": "In 1 of 4 places it took a host atom's site. Its record has doubts on 2 of 4 places.", "r²SCAN": 1.75, "PBEsol": 1.81, "RPBE": 1.57}, {"member": "amorphous VN"}, {"member": "amorphous NbN", "note": "In 1 of 6 places it took a host atom's site. Its record has doubts on 3 of 6 places.", "r²SCAN": 1.86, "PBEsol": 1.89, "RPBE": 1.68}, {"member": "amorphous MoN", "note": "In 1 of 6 places it took a host atom's site. Its record has doubts on 1 of 6 places.", "r²SCAN": 1.44, "PBEsol": 1.46, "RPBE": 1.33}, {"member": "amorphous TaN", "note": "In 1 of 6 places it took a host atom's site. Its record has doubts on 2 of 6 places.", "r²SCAN": 2.2, "PBEsol": 2.28, "RPBE": 2.04}, {"member": "amorphous WN", "note": "Its record has doubts on 3 of 6 places.", "r²SCAN": 1.63, "PBEsol": 1.75, "RPBE": 1.56}]}, {"quantity": "the mean energy at that hop's top, against the guest's element, in eV", "methods_and_checks": ["Plane-wave PAW DFT, on paths that a learned potential proposed, in cells of 100 to 120 atoms that learned potentials quenched. The other methods are single points on them, and PBEsol's and RPBE's are scaled to their own volumes. This missed its check. It rests on three loose measurements of Cu's activation energy, with a mark of 25% on average. The last probably includes the energy of solution, and our mean top over the element is 58% under it. We found no value that we could use for amorphous Ta–N, Ta–Si–N, Ti–Si–N, W–N or a carbide. In 32 scored cases in metallic glasses the same barrier was on average 53% off, and too low in all. So these single hops' barriers and rates shouldn't be taken for those of long-range diffusion. No solution energy was checked. Sites differ, so in nitrides and carbides a case's mean solution energy has a standard error of about 0.24 eV (34% of its typical size), and its mean barrier one of 0.23 eV (18%). In other hosts those are 0.16 eV (26%) and 0.18 eV (16%)."], "members": [{"member": "amorphous TiN", "note": "In 1 of 4 places it took a host atom's site. Its record has doubts on 2 of 4 places.", "r²SCAN": 2.23, "PBEsol": 2.27, "RPBE": 2.16}, {"member": "amorphous VN"}, {"member": "amorphous NbN", "note": "In 1 of 6 places it took a host atom's site. Its record has doubts on 3 of 6 places.", "r²SCAN": 2.34, "PBEsol": 2.23, "RPBE": 2.33}, {"member": "amorphous MoN"}, {"member": "amorphous TaN", "note": "In 1 of 6 places it took a host atom's site. Its record has doubts on 2 of 6 places.", "r²SCAN": 2.35, "PBEsol": 2.29, "RPBE": 2.28}, {"member": "amorphous WN", "note": "Its record has doubts on 3 of 6 places.", "r²SCAN": 2.47, "PBEsol": 2.36, "RPBE": 2.48}]}]}